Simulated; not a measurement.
{"property": "hyperfine couplings of a paramagnetic defect, as ESR and ENDOR would see them", "host": "monoclinic HfO₂", "formula": "HfO2", "defect": "Mg on a site of Hf next to Ta on a site of Hf", "symbol": "Mg_Hf–Ta_Hf", "charge": 0, "spin_S": "1/2", "method": "Every coupling is calculated by DFT, and not measured, in the plane-wave PAW program VASP 6.6.1 (a patched build), with the tensors as in Szász, Hornos, Marsman and Gali (Phys. Rev. B 88, 075202). Each is under its method's name: the screened hybrid HSE06; DD-PBE0, an unscreened hybrid with a share of 1/ε∞ = 0.22 of exact exchange (with ε∞ from r²SCAN in our DFT code); the meta-GGA r²SCAN; or the GGA PBEsol. With less exact exchange a trapped carrier tends to spread further. The cell has 144 sites, on r²SCAN's lattice from our DFT code, with the Γ point alone, a cutoff of 405 eV and the PAW files Hf_sv, Mg_pv, O and Ta_sv_GW. The starting structure and the spin came from an earlier search over sites, shapes and spins, in r²SCAN and HSE06 in our DFT code. HSE06 relaxed it at that spin, aiming at forces under 0.05 eV/Å. Each method was then made self-consistent at that one structure and spin, from HSE06's orbitals. The contact term includes VASP's perturbative term for the core's polarisation at O, which VASP finds with a GGA's potential in every method. It leaves out the frozen core's polarisation at Hf, Mg and Ta. No quadrupole coupling is given for Ta and Hf, as the field gradient there depends too much on the PAW file or on spin–orbit coupling. The calculation is scalar-relativistic, with no spin–orbit coupling, and so has no g shift and no orbital term. It has no vibrations either. Nuclear spins, moments and abundances are from EasySpin's table, after Stone (IAEA INDC(NDS)-0658 and 0650).", "lab_check": "For nuclei other than transition-metal guests' own, the method passed its check against 73 measured couplings of 45 centres: HSE06's median error in a coupling's size was 7%, with 65 within 30%. DD-PBE0's was 7%, r²SCAN's 10% and PBEsol's 19%. HSE06's median error in 16 measured quadrupole couplings' sizes was 8%, and 58 of 71 centres had the point group of their source's model. Signs weren't checked, and many of the measured values were read from abstracts or from others' tables. Another 8 measured centres have no finished calculation.", "known_error": "In tests in HSE06 on a few centres, the largest coupling of the atom with the most spin changed by up to 7% in a cell twice as large (5 centres, in SiC, AlN, Si₃N₄ and HfO₂), by up to 3% with a higher cutoff and finer grids (9 centres), and by under 1% when relaxed further (10). In the first two of those tests, weaker couplings changed by up to 11% and 6%. All of those were at the Γ point. For five more centres in smaller cells of InGaZnO₄, In₂O₃ and ZnO, three of them at a mean-value point, the higher cutoff and finer grids changed none by over 4%. In narrower gaps the spin reaches further, and the errors are larger: for Se⁺ in Si, in PBEsol, 512 sites on a mesh changed the nearest Si's coupling by about 20%, and a weaker one by over a factor of two. Each PAW file was tested on a few small radicals or free ions, against all-electron X2C in PySCF in the same functional, with the coupling's operator by our own code. Each isotope below has VASP's error in a for the worst test with s-like spin, and for the worst with pure p or d spin, whose a comes from polarisation alone, where there was such a test. Those errors are percentages of the all-electron HSE06 value, and a positive one lies on the side away from zero. With p or d spin, much of r²SCAN's and PBEsol's difference from HSE06 in a is this error in the core's treatment, so b and the atoms' spins compare the functionals more fairly. The field gradients weren't tested in that way. Quadrupole couplings of B, Zn, Ga, Ge and In may be somewhat off. Searching 61 defects again, with three times the random moves, found a lower state at 7 of their 183 stable charges (4%).", "definitions": "Couplings are for H = S·A·I, with the state's whole spin S, and include the sign of the isotope's magnetic moment. The isotropic part a is the contact term. The axial part b is half of the dipolar principal value of largest size, so an axial tensor has a + 2b along its axis and a − b across it. At g = 2, 28.0 MHz splits a line by 1 mT. Vzz is the electric field gradient's principal value of largest size, and η is |Vxx − Vyy|/|Vzz|. In the methods other than HSE06, b and Vzz are from the principal values whose axes lie nearest to HSE06's. An atom's spin is the net spin, in electrons, of all the space that is nearer to it than to any other atom, so a vacancy's is shared among its neighbours. The parts by angular momentum are those within its PAW sphere, which misses much of a diffuse orbital and can take in some of a neighbour's. Places are in Å from the defect's middle. They and the axes are in the Cartesian frame of the primitive cell below. A small v is a vacancy.", "notes": ["In the search this charge was never the lowest, at any Fermi level in the gap, so it would be seen only out of equilibrium, as after light or irradiation.", "No a is given in r²SCAN for Ta. In the other methods it may be well off too, through the PAW file. "], "structure_in_HSE06": {"in_words": "One Ta lies on a 7-fold site of Hf, with 7 O at 1.88 to 2.27 Å. One Mg lies on a 7-fold site of Hf, with 7 O at 2.01 to 2.49 Å. Those two atoms are 3.40 Å apart.", "atoms_as_element_x_y_z_spin": ["Ta -0.20 1.13 1.25 0.00", "Mg 0.20 -1.13 -1.25 0.00", "O 0.96 -0.20 0.62 0.01", "O 1.42 2.27 1.56 0.00", "O 1.98 -2.04 -1.01 0.02", "O -0.80 2.60 -0.07 0.00", "O -1.72 0.11 2.22 0.00", "O 0.50 0.56 3.12 0.00", "O -0.47 -2.46 -2.78 0.00", "O -1.35 0.18 -0.28 0.00", "O -0.91 -2.56 -0.11 0.00", "O 1.42 0.47 -2.04 0.88", "O -1.27 2.72 2.47 0.00", "O -0.95 0.16 -3.04 0.00"]}, "spin_on_all_atoms_by_element": {"HSE06": {"Hf": -0.03, "Mg": 0.0, "O": 1.03, "Ta": 0.0}, "DD-PBE0": {"Hf": -0.03, "Mg": 0.0, "O": 1.03, "Ta": 0.0}, "r²SCAN": {"Hf": -0.03, "Mg": 0.0, "O": 1.04, "Ta": 0.0}, "PBEsol": {"Hf": -0.03, "Mg": 0.0, "O": 1.04, "Ta": 0.0}}, "isotopes": {"²⁵Mg": {"I": "5/2", "γ/2π_MHz/T": -2.608, "Q_barn": 0.199, "natural_abundance_percent": 10.0, "tests_on_radicals": {"with s-like spin": {"all_electron_a_in_HSE06_MHz": -177, "VASP's_error_percent": {"HSE06": 0, "r²SCAN": -6, "PBEsol": 0}}, "VASP's_error_in_b_in_HSE06_percent": 1}}, "¹⁸¹Ta": {"I": "7/2", "γ/2π_MHz/T": 5.163, "Q_barn": 3.17, "natural_abundance_percent": 99.988, "tests_on_radicals": {"with pure d spin": {"all_electron_a_in_HSE06_MHz": -978, "VASP's_error_percent": {"HSE06": 28, "r²SCAN": 41, "PBEsol": 19}}}}, "¹⁷O": {"I": "5/2", "γ/2π_MHz/T": -5.774, "Q_barn": -0.0256, "natural_abundance_percent": 0.038, "tests_on_radicals": {"with s-like spin": {"all_electron_a_in_HSE06_MHz": -275, "VASP's_error_percent": {"HSE06": 3, "r²SCAN": 15, "PBEsol": 6}}, "with pure p spin": {"all_electron_a_in_HSE06_MHz": -58.8, "VASP's_error_percent": {"HSE06": 5, "r²SCAN": 69, "PBEsol": 19}}, "VASP's_error_in_b_in_HSE06_percent": 2}}, "¹⁷⁷Hf": {"I": "7/2", "γ/2π_MHz/T": 1.728, "Q_barn": 3.37, "natural_abundance_percent": 18.6, "tests_on_radicals": {"with pure d spin": "none", "with s-like spin": {"all_electron_a_in_HSE06_MHz": 511, "VASP's_error_percent": {"HSE06": 10, "r²SCAN": 10, "PBEsol": 12}}, "VASP's_error_in_b_in_HSE06_percent": -7}}}, "about_the_shells": "No symmetry was imposed on the runs. The approximate point group has those of the crystal's operations that keep the nearby atoms within 0.07 Å (0.2 Å in a flexible network, if its bonds match), and the main spins and their couplings within 15%, in HSE06 or on a mesh if one was run. Spins and tensors are averaged over it, since the supercell and its k-point often have less symmetry than the defect. Where they split like nuclei by more than that, the group found is too low. A shell is the nuclei of one element that lie about as far from the defect's middle and whose principal values match within about 5% of the largest, by symmetry or by chance. Its values are their mean, and its place, neighbours and axis are those of one of them. Only the defect's own atoms, those with the most spin and the most strongly coupled are given, and none that lies nearly as close to the defect's image in the next cell. The values are for one frozen structure, whose spin can be gathered on fewer atoms than ESR finds. A real centre that hops or tunnels between like distortions shows their average, and one on another of the host's sites may differ.", "approximate_point_group": "C1", "shells": [{"nucleus": "²⁵Mg", "count": 1, "role": "the defect's own", "place_Å": "0.20 -1.13 -1.25", "from_the_nearest_atom_with_the_most_spin_Å": 2.16, "neighbours": "6 O at 2.01 to 2.25 Å", "spin_on_each_atom": {"HSE06": -0.003, "DD-PBE0": -0.003, "r²SCAN": -0.004, "PBEsol": -0.003}, "spin_in_its_sphere_in_HSE06": {"s": -0.001, "p": -0.001}, "isotropic_a_MHz": {"HSE06": 2.04, "DD-PBE0": 2.02, "r²SCAN": 2.04, "PBEsol": 2.0}, "axial_b_MHz": {"HSE06": -0.25, "DD-PBE0": -0.25, "r²SCAN": -0.19, "PBEsol": -0.17}, "principal_values_in_HSE06_MHz": [2.31, 2.28, 1.54], "axis_of_b_in_HSE06": "0.58 0.73 -0.36", "quadrupole_coupling_eQVzz/h_MHz": {"HSE06": 4.27, "DD-PBE0": 4.23, "r²SCAN": 4.27, "PBEsol": 3.95}, "η_in_HSE06": 0.54}, {"nucleus": "¹⁸¹Ta", "count": 1, "role": "the defect's own", "place_Å": "-0.20 1.13 1.25", "from_the_nearest_atom_with_the_most_spin_Å": 3.72, "neighbours": "7 O at 1.88 to 2.27 Å", "spin_on_each_atom": {"HSE06": -0.001, "DD-PBE0": -0.001, "r²SCAN": -0.001, "PBEsol": -0.002}, "spin_in_its_sphere_in_HSE06": {"s": -0.001, "d": -0.001}, "isotropic_a_MHz": {"HSE06": -1.12, "DD-PBE0": -1.03, "PBEsol": -3.58}, "axial_b_MHz": {"HSE06": -0.1, "DD-PBE0": -0.1, "r²SCAN": -0.13, "PBEsol": -0.21}, "principal_values_in_HSE06_MHz": [-1.33, -1.1, -0.94]}, {"nucleus": "¹⁷O", "count": 1, "role": "the one with the most spin in HSE06", "place_Å": "1.42 0.47 -2.04", "neighbours": "1 Mg at 2.16 Å and 2 Hf at 2.17 to 2.23 Å", "spin_on_each_atom": {"HSE06": 0.876, "DD-PBE0": 0.863, "r²SCAN": 0.787, "PBEsol": 0.605}, "spin_in_its_sphere_in_HSE06": {"s": 0.012, "p": 0.689}, "isotropic_a_MHz": {"HSE06": -44.9, "DD-PBE0": -42.7, "r²SCAN": -91.2, "PBEsol": -21.5}, "core's_part_of_a_in_HSE06_MHz": 108, "axial_b_MHz": {"HSE06": -128, "DD-PBE0": -126, "r²SCAN": -117, "PBEsol": -87.5}, "principal_values_in_HSE06_MHz": [-301, 83.4, 82.8], "axis_of_b_in_HSE06": "-0.53 0.69 0.50", "quadrupole_coupling_eQVzz/h_MHz": {"HSE06": -15.2, "DD-PBE0": -15.0, "r²SCAN": -13.6, "PBEsol": -9.65}, "η_in_HSE06": 0.08}, {"nucleus": "¹⁷O", "count": 1, "place_Å": "1.83 -0.30 -4.62", "from_the_nearest_atom_with_the_most_spin_Å": 2.73, "neighbours": "3 Hf at 2.04 to 2.18 Å", "spin_on_each_atom": {"HSE06": 0.042, "DD-PBE0": 0.045, "r²SCAN": 0.058, "PBEsol": 0.073}, "spin_in_its_sphere_in_HSE06": {"s": 0.002, "p": 0.039}, "isotropic_a_MHz": {"HSE06": -9.62, "DD-PBE0": -9.36, "r²SCAN": -12.4, "PBEsol": -6.76}, "core's_part_of_a_in_HSE06_MHz": 6.3, "axial_b_MHz": {"HSE06": -7.64, "DD-PBE0": -8.07, "r²SCAN": -10.0, "PBEsol": -11.6}, "principal_values_in_HSE06_MHz": [-24.9, -2.17, -1.8], "axis_of_b_in_HSE06": "-0.19 -0.08 0.98", "quadrupole_coupling_eQVzz/h_MHz": {"HSE06": 1.3, "DD-PBE0": 1.28, "r²SCAN": 1.22, "PBEsol": 1.13}, "η_in_HSE06": 0.86}, {"nucleus": "¹⁷⁷Hf", "count": 1, "place_Å": "3.21 1.67 -1.77", "from_the_nearest_atom_with_the_most_spin_Å": 2.17, "neighbours": "7 O at 2.03 to 2.21 Å", "spin_on_each_atom": {"HSE06": -0.012, "DD-PBE0": -0.012, "r²SCAN": -0.013, "PBEsol": -0.011}, "spin_in_its_sphere_in_HSE06": {"s": -0.001, "p": -0.001, "d": -0.012}, "isotropic_a_MHz": {"HSE06": -19.1, "DD-PBE0": -18.7, "r²SCAN": -19.2, "PBEsol": -15.1}, "axial_b_MHz": {"HSE06": -0.88, "DD-PBE0": -0.85, "r²SCAN": -0.81, "PBEsol": -0.53}, "principal_values_in_HSE06_MHz": [-20.9, -18.6, -17.9], "axis_of_b_in_HSE06": "0.82 0.57 -0.06"}, {"nucleus": "¹⁷O", "count": 1, "place_Å": "1.91 3.05 -1.03", "from_the_nearest_atom_with_the_most_spin_Å": 2.81, "neighbours": "3 Hf at 2.03 to 2.15 Å", "spin_on_each_atom": {"HSE06": 0.036, "DD-PBE0": 0.039, "r²SCAN": 0.051, "PBEsol": 0.065}, "spin_in_its_sphere_in_HSE06": {"s": 0.001, "p": 0.033}, "isotropic_a_MHz": {"HSE06": -6.7, "DD-PBE0": -6.48, "r²SCAN": -9.3, "PBEsol": -4.34}, "core's_part_of_a_in_HSE06_MHz": 5.42, "axial_b_MHz": {"HSE06": -6.58, "DD-PBE0": -6.98, "r²SCAN": -8.76, "PBEsol": -10.3}, "principal_values_in_HSE06_MHz": [-19.9, -0.29, 0.05], "axis_of_b_in_HSE06": "0.43 0.90 0.02", "quadrupole_coupling_eQVzz/h_MHz": {"HSE06": -1.1, "DD-PBE0": -1.11, "r²SCAN": -1.19, "PBEsol": -1.19}, "η_in_HSE06": 0.5}, {"nucleus": "¹⁷⁷Hf", "count": 1, "place_Å": "0.60 1.21 -3.98", "from_the_nearest_atom_with_the_most_spin_Å": 2.23, "neighbours": "7 O at 2.04 to 2.23 Å", "spin_on_each_atom": {"HSE06": -0.011, "DD-PBE0": -0.011, "r²SCAN": -0.012, "PBEsol": -0.01}, "spin_in_its_sphere_in_HSE06": {"p": -0.001, "d": -0.011}, "isotropic_a_MHz": {"HSE06": -15.4, "DD-PBE0": -15.1, "r²SCAN": -15.5, "PBEsol": -12.9}, "axial_b_MHz": {"HSE06": -0.72, "DD-PBE0": -0.7, "r²SCAN": -0.68, "PBEsol": -0.45}, "principal_values_in_HSE06_MHz": [-16.8, -15.0, -14.3], "axis_of_b_in_HSE06": "0.35 -0.47 0.81"}, {"nucleus": "¹⁷O", "count": 1, "place_Å": "1.98 -2.04 -1.01", "from_the_nearest_atom_with_the_most_spin_Å": 2.77, "neighbours": "2 Hf at 1.99 to 2.06 Å and 1 Mg at 2.01 Å", "spin_on_each_atom": {"HSE06": 0.022, "DD-PBE0": 0.025, "r²SCAN": 0.041, "PBEsol": 0.065}, "spin_in_its_sphere_in_HSE06": {"s": 0.001, "p": 0.02}, "isotropic_a_MHz": {"HSE06": -5.24, "DD-PBE0": -5.3, "r²SCAN": -8.3, "PBEsol": -5.46}, "core's_part_of_a_in_HSE06_MHz": 3.26, "axial_b_MHz": {"HSE06": -4.18, "DD-PBE0": -4.6, "r²SCAN": -7.0, "PBEsol": -10.0}, "principal_values_in_HSE06_MHz": [-13.6, -1.08, -1.02], "axis_of_b_in_HSE06": "-0.03 0.82 -0.57", "quadrupole_coupling_eQVzz/h_MHz": {"HSE06": 0.73, "DD-PBE0": 0.76, "r²SCAN": 0.96, "PBEsol": 1.1}, "η_in_HSE06": 0.19}], "agreement_between_methods": {"about": "Each is against HSE06. The overlap is 1 − Σ|s − s′|/Σ(|s| + |s′|) over all atoms, and is 1 where their spins are the same. The counts and the mean are over the shells above that have a principal value of 5 MHz or more in HSE06, and the mean is of the changes' sizes, in the principal value whose axis lies nearest to that of HSE06's largest. DD-PBE0 has nearly HSE06's share of exact exchange in this host, so their agreement is little test.", "DD-PBE0": {"overlap_of_the_atoms'_spins": 0.99, "shells_with_the_same_sign_of_a": "6 of 6", "same_strongest_shell": true, "mean_change_in_the_largest_principal_value_percent": 3}, "r²SCAN": {"overlap_of_the_atoms'_spins": 0.91, "shells_with_the_same_sign_of_a": "6 of 6", "same_strongest_shell": true, "mean_change_in_the_largest_principal_value_percent": 23}, "PBEsol": {"overlap_of_the_atoms'_spins": 0.74, "shells_with_the_same_sign_of_a": "6 of 6", "same_strongest_shell": true, "mean_change_in_the_largest_principal_value_percent": 35}}, "host_crystal": {"space_group": "P2_1/c", "primitive_cell_Å": ["5.1136 0.0000 -0.0068", "0.0000 5.1816 0.0000", "-0.8647 0.0000 5.2237"], "supercell_matrix": [[-1, 2, -1], [1, 2, 1], [2, -1, -1]], "nearest_image_Å": 12.4}, "run_times": ["a rough start in PBEsol or PBEsol+U, an HSE06 relaxation, and the couplings in HSE06 and then in the three other methods, in VASP (144 atoms): 8,105 s on 16 vCPUs (Intel Xeon)."]}